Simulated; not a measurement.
{"formula": "LaV2Ge2", "space_group": "I4/mmm", "property": "magnetic ground state among collinear orders", "method": {"name": "r²SCAN", "program": "dft", "known_error": "On metals of V to Ni other than oxides and halides in our tests, it told rightly whether a magnet has a net moment or is an antiferromagnet in 82 of 96, made strong magnets' net moments 14% too large on average, and gave moments to 13 of 22 that have no magnetic order. Its competing phases and elements may have used any of our builds. Put on one zero, their energies agreed within 0.13 meV per atom in nine of ten, but about one magnetic run in fifty ended in another state."}, "notes": ["The moments are spins alone, and a site's is that within a sphere whose radius is about 0.4 of its atom's shortest bond.", "Plain r²SCAN's moments in the antiferromagnetic metals that we tested were about right where the measured ones are large, but 1 to 2 μB too high where those are about 2 μB or less. Plain r²SCAN also gives moments, small or large, to many metals that have no magnetic order."], "caution": "Some of these results are doubtful; see the notes after them.", "structure": {"cell": {"a": 4.073, "c": 11.693}, "sites": [["La", "2a", 0, 0, 0], ["V", "4d", 0, 0.5, 0.25], ["Ge", "4e", 0, 0, 0.3843]], "relaxed_in": "r²SCAN", "starting_structure": "a calculated one from the Alexandria database"}, "values": {"magnetic_order": "antiferromagnetic", "kind_of_order_is_decided_in_this_method": true, "net_moment_μB_per_formula_unit": 0.0, "site_moments_μB": {"V": [1.47, -1.47]}, "list_of_orders": [{"order": "the ground state's order (spins opposed in all of the V–V pairs at 2.88 Å and all at 5.85 Å)", "energy_meV_per_magnetic_atom": -84}, {"order": "spins opposed in all of the V–V pairs at 2.88 Å and none at 5.85 Å", "energy_meV_per_magnetic_atom": -79}, {"order": "spins opposed in half of the V–V pairs at 2.88 Å and none at 5.85 Å", "energy_meV_per_magnetic_atom": -56}, {"order": "spins opposed in half of the V–V pairs at 2.88 Å and all at 5.85 Å (1.0 μB on V)", "energy_meV_per_magnetic_atom": -37}, {"order": "no moments", "energy_meV_per_magnetic_atom": 0}]}, "ground_state": {"method": "r²SCAN", "program": "dft", "energy_above_hull_meV_per_atom": 51}, "notes_on_the_results": {"notes": ["By their coarse meshes of k-points, the list's energies can be several meV off.", "Spins are opposed in all of the V–V pairs at 2.88 Å and in none at 4.07 Å. The spins form alternating (101) layers, 1.9 Å apart. Only some starts reach its moments, and DFT often gives such a metal moments that the real one lacks, so this one's may not be real.", "This is the lowest state found from 18 collinear starts. The list's distances and energies, per V, are from rougher runs with fewer k-points, on one structure close to the final one. With the two compared states relaxed and with the full k-points, this state lies 58 meV per V below the state without moments."]}}